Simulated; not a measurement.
{"formula": "Ga(NH3)F3", "space_group": "Aem2", "property": "Seebeck coefficient against doping and temperature", "of": {"carriers": "electrons"}, "method": {"name": "Boltzmann equation at a constant relaxation time, on HSE06's bands with spin–orbit coupling, as our own script fitted them to its levels and r²SCAN's", "program": "The DFT code and BoltzTraP2 26.3.1", "known_error": "In our only tests with gaps over 1 eV in r²SCAN, on three oxides and TiCoSb, whose gaps reach 2.2 eV, it fell short of all 14 measured coefficients, typically by a third."}, "notes": ["BoltzTraP2 interpolated the bands from 195 k-points that symmetry leaves distinct, and misses further points near the edges by about 1 meV.", "Each mass is that of one parabolic band with as many electrons and the same conductivity or Seebeck coefficient.", "The values without an axis are for grains of all orientations side by side.", "While one sign of carrier conducts, the coefficient depends on how the relaxation time changes with energy, and not on its length. The second set of values has scattering in proportion to the density of states, which in doped crystals missed measurements by more, nearly always falling short, and sometimes had the wrong sign.", "The highest power factor is sought among the dopings of 10¹⁷ to 10²¹ per cm³ that give the coefficient the carriers' own sign, and leave the Fermi level within 0.5 eV of the gap.", "Doping only moves the Fermi level in the static crystal's bands, which is crude at 10²¹ per cm³. Phonon drag and polarons are left out, and whether the crystal can be so doped or so heated isn't calculated.", "The remaining notes are on the crystal's structure and ground state.", "The gap in r²SCAN+rVV10 is typically 20 to 30% too narrow, by our tests."], "caution": "Some of these results are doubtful; see the notes after them.", "values": {"net_doping_per_cm3": [1e+18, 1e+19, 1e+20, 1e+21], "seebeck_coefficient_microvolt_per_K": {"300 K": [-412, -220, -72, null], "600 K": [-502, -306, -130, null], "900 K": [-555, -358, -172, null]}, "seebeck_coefficient_with_scattering_by_density_of_states_microvolt_per_K": {"300 K": [-363, -178, -48, null], "600 K": [-454, -260, -94, null], "900 K": [-506, -310, -131, null]}, "seebeck_coefficient_by_axis_microvolt_per_K": {"a": {"300 K": [-412, -221, -73, null], "600 K": [-502, -306, -130, null], "900 K": [-555, -358, -173, null]}, "b": {"300 K": [-412, -221, -72, null], "600 K": [-502, -306, -130, null], "900 K": [-556, -359, -174, null]}, "c": {"300 K": [-411, -220, -72, null], "600 K": [-501, -305, -128, null], "900 K": [-553, -356, -171, null]}}, "conductivity_over_relaxation_time_1e18_per_ohm_m_s": {"300 K": [0.053, 0.52, 5.1, null], "600 K": [0.052, 0.51, 5.0, null], "900 K": [0.051, 0.5, 5.0, null]}, "conductivity_over_relaxation_time_by_axis_1e18_per_ohm_m_s": {"a": {"300 K": [0.053, 0.52, 5.1, null], "600 K": [0.052, 0.52, 5.1, null], "900 K": [0.051, 0.51, 5.0, null]}, "b": {"300 K": [0.054, 0.54, 5.3, null], "600 K": [0.053, 0.53, 5.2, null], "900 K": [0.052, 0.52, 5.1, null]}, "c": {"300 K": [0.051, 0.51, 4.9, null], "600 K": [0.05, 0.5, 4.8, null], "900 K": [0.049, 0.48, 4.7, null]}}, "fermi_level_above_the_conduction_band_bottom_eV": {"300 K": [-0.06, 0.01, 0.14, null], "600 K": [-0.17, -0.05, 0.13, null], "900 K": [-0.31, -0.12, 0.1, null]}, "conductivity_mass_in_electron_masses": {"300 K": [0.54, 0.54, 0.55, null], "600 K": [0.55, 0.55, 0.56, null], "900 K": [0.56, 0.56, 0.57, null]}, "seebeck_mass_in_electron_masses": {"300 K": [0.53, 0.53, 0.54, null], "600 K": [0.53, 0.53, 0.54, null], "900 K": [0.54, 0.54, 0.54, null]}, "highest_power_factor_over_relaxation_time_1e10_W_per_m_K2_s": {"300 K": 3.0, "600 K": 8.5, "900 K": 15}, "doping_at_that_power_factor_per_cm3": {"300 K": 4e+19, "600 K": 1e+20, "900 K": 2e+20}, "seebeck_coefficient_at_that_power_factor_microvolt_per_K": {"300 K": -129, "600 K": -132, "900 K": -135}, "gap_of_these_bands_eV": 7.68}, "structure": {"cell": {"a": 5.416, "b": 5.428, "c": 9.566}, "sites": [["Ga", "4c", 0.2514, 0.25, 0], ["N", "4c", 0.2022, 0.25, 0.2038], ["H", "4c", 0.0198, 0.25, 0.2319], ["H", "8d", 0.2813, 0.0981, 0.2481], ["F", "4a", 0, 0, 0.4765], ["F", "4b", 0.5, 0, 0.0175], ["F", "4c", 0.2951, 0.25, 0.8087]], "relaxed_in": "r²SCAN+rVV10", "starting_structure": "a measured one from the Crystallography Open Database"}, "ground_state": {"method": "r²SCAN+rVV10", "program": "dft", "energy_above_hull_meV_per_atom": 0, "magnetic_order": "none"}, "notes_on_the_results": {"notes": ["The bands are r²SCAN's, corrected by a fit to HSE06's own levels at 56 k-points. Near the edges the fit misses a point that is left out of it by about 5 meV, on average.", "The bands have a gap of 7.68 eV, against a gap of 6.39 eV in r²SCAN with spin–orbit coupling.", "Within 0.3 eV of their bottom, the conduction bands have minima at Γ (one valley).", "A null Seebeck coefficient at one doping is where the Fermi level would lie over 0.5 eV beyond the gap, which wasn't calculated."]}, "run_times": {"this_property": ["r²SCAN single point, 2 runs (16 atoms): 11 s (72 k-points) and 22 s (256 k-points) on 4 vCPUs (AMD EPYC).", "r²SCAN single point with band energies (16 atoms, 72 k-points, bands at 101 k-points): 8 s on 16 vCPUs (AMD EPYC).", "r²SCAN single point with band energies, 2 runs (16 atoms, 72 k-points): 11 s (bands at 14 k-points) and 11 s (bands at 17 k-points) on 4 vCPUs (AMD EPYC).", "r²SCAN+SOC single point with band energies, 5 runs (16 atoms, 72 k-points): from 8 s (bands at 8 k-points) to 30 s (bands at 119 k-points) on 16 vCPUs (Intel Xeon), summing to 84 s.", "Gaussian-process model of a hybrid's correction to the bands, 3 runs: 1 to 2 s each on 4 vCPUs (AMD EPYC), summing to 5 s.", "HSE06+SOC single point with band energies, 2 runs (16 atoms, 3×3×3 k-mesh, light settings): 1.8 min (bands at 20 k-points) and 2.6 min (bands at 28 k-points) on 16 vCPUs (Intel Xeon).", "BoltzTraP2, band interpolation and Boltzmann transport (16 atoms, 18 bands, 195 irreducible k-points): 8 s on 4 vCPUs (AMD EPYC).", "BoltzTraP2, band interpolation and search for valleys (16 atoms, 18 bands, 195 irreducible k-points): 3 s on 4 vCPUs (AMD EPYC).", "Together these used 1.7 vCPU-hours."]}}